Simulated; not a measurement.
{"formula": "BaMg2Bi2", "space_group": "P-3m1", "property": "point defect", "of": {"defect": "Te on Bi's site"}, "method": {"name": "r²SCAN+rVV10 supercell at one k-point, searched from several starting structures in PBEsol, corrected for its size, and set against HSE06's band edges", "program": "VASP 6.6.1, with our DFT code for the band edges and the permittivity, and pydefect 0.10.1 for the correction", "known_error": "Twenty donors' levels were 0.15 eV from measured ones on average, but the seven deeper than 0.1 eV were 0.4 off and the worst 1.4; formation energies were 0.5 eV off for Schottky and Frenkel pairs, nearly all in halides, and a like calculation of neutral oxygen vacancies was 0.8 eV off."}, "notes": ["Charges from +1 to −1 were calculated, in a supercell of 50 atoms whose images lie 11.8 Å apart. There, at one mean-value k-point, away from Γ, VASP relaxed eight defect structures with PBEsol, and then, with r²SCAN+rVV10, the best at each charge that the defect held. A relaxation stops, often at its first step in the second functional, once it is predicted to gain under 4 meV more in the first or 8 meV in the second, and that gain is counted. One that runs out of steps may have up to 50 meV left. The size correction (after Kumagai and Oba) uses a static permittivity of 15.5 to 17.2 by axis.", "Only the nearest neighbours are listed, so longer bonds may be left out.", "The remaining notes are on the crystal's structure and ground state.", "The ground state's two gaps alone don't show whether spin–orbit coupling has inverted the bands.", "Without spin–orbit coupling, the gap in r²SCAN+rVV10 of a compound of Pb, Bi or Po can be far wider than the real one, as it is in PbTe and Bi₂Te₃.", "With spin–orbit coupling a gap in r²SCAN+rVV10 is usually too narrow, unless the bands are inverted, so it needn't be nearer the real one than the gap without."], "caution": "Some of these results are doubtful; see the notes after them.", "values": {"host_band_gap_eV": 1.12, "stable_charges": [1, 0], "transition_levels": [{"charges": "+1/0", "above_valence_band_eV": 1.12, "below_conduction_band_eV": 0.0, "kind": "shallow donor"}], "formation_energy_with_fermi_level_at_valence_band_top_eV": {"+1": -0.34, "0": 0.77}, "formation_energy_with_fermi_level_in_mid_gap_eV": 0.22, "growth_for_these_energies": {"favours_the_defect": "most", "chemical_potentials_from_elements_at_0_K_eV": {"Te": -2.06, "Bi": -0.89}, "in_equilibrium_with": ["elemental Mg", "solid MgTe from the Materials Project", "solid Ba₂MgTe₃ from Alexandria"]}}, "structure": {"cell": {"a": 4.864, "c": 8.247}, "sites": [["Ba", "1a", 0, 0, 0], ["Mg", "2d", "1/3", "2/3", 0.3778], ["Bi", "2d", "1/3", "2/3", 0.7357]], "relaxed_in": "r²SCAN+rVV10", "starting_structure": "a measured one from the Crystallography Open Database"}, "ground_state": {"method": "r²SCAN+rVV10", "program": "our DFT code", "energy_above_hull_meV_per_atom": 0, "magnetic_order": "none"}, "notes_on_the_results": {"notes": ["Aligned by the mean electrostatic potential, HSE06's valence-band top lies 0.15 eV below r²SCAN+rVV10's, and its conduction-band bottom level with r²SCAN+rVV10's, whose gap is 0.97 eV with the supercell's settings. These values leave out spin–orbit coupling, which narrows the ground state's gap by 0.59 eV. Unless it is said below, a deep level stays put while those edges move, so its depth changes by that edge's shift.", "The level (+1/0) is shallow: no deeper state of its electron was found by a search that began in PBEsol, and a hydrogen-like model with a calculated band mass of 0.1 free-electron masses binds it by under 0.01 eV.", "At a charge of +1, it has 4 Mg at 2.94 to 3.01 Å and 3 Ba at 3.65 Å, where Bi had 4 Mg at 2.96 Å and 3 Ba at 3.56 Å.", "At a charge of −1 the extra electrons spread widely from each of the search's usual starting structures that settled in PBEsol, whose conduction band lies too low. So four distorted starting structures were relaxed again at a k-point where that band lies 0.18 eV higher. None gave a settled structure with those electrons localised in the gap. A DX centre isn't ruled out.", "With the Fermi level less than 0.34 eV above the valence-band top its energy is below zero, so it would form until it had pushed the Fermi level back."]}, "run_times": {"this_property": ["Our DFT code, r²SCAN single point, 2 runs (5 atoms): 4 s (75 k-points) and 6 s (288 k-points) on 4 vCPUs (AMD EPYC).", "Our DFT code, r²SCAN single point with band energies, 4 runs (5 atoms): from 5 s (75 k-points, bands at 12 k-points) to 8 s (75 k-points, bands at 68 k-points) on 4 vCPUs (AMD EPYC), summing to 26 s.", "Our DFT code, HSE06 single point with band energies (5 atoms, 144 k-points, bands at 2 k-points): 38 s on 16 vCPUs (AMD EPYC).", "Our DFT code, r²SCAN DFPT Γ-point phonons, permittivity and Born charges with their ground state (5 atoms, 196 k-points, 847-point k-mesh for the density and further k-points of its own for the field's response): 57 s on 16 vCPUs (AMD EPYC).", "pydefect, finite-size charge corrections, 7 runs: 2 s each on 4 vCPUs, summing to 14 s.", "Its runs, timed or not, include those on the perfect crystal, and any on an element, but not those behind its hull of competing phases."]}}